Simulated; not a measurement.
{"material": "R32 Ni₃Se₂(10-11) on P-3m1 Sc₂C(0001)", "family": "joints between two conductors", "design": {"substrate": "Sc2C", "film": "Ni3Se2", "fit": 1}, "method": "One abrupt interface between two stoichiometric slabs in vacuum, at 0 K, with the film strained to the substrate. Each crystal was relaxed beforehand in r²SCAN+rVV10 in VASP. The learned potential PET-MAD ranked its faces and endings, and with D3 chose the arrangement, and but for a ferromagnet set the film's thinning and inner displacements and each slab's far face, which DFT holds as they are. r²SCAN+rVV10 in our DFT code (PAW, 480 eV, dipole correction) relaxed up to 6 Å on each side of the interface, and the same atoms of each slab alone, for up to three pairs of endings. The values are those of the pair with the highest work of separation less what its two cuts cost in the potential.", "check_against_measurements": {"summary": "The works were compared with published values for 30 pairs. The 6 pairs of solid elements, whose values rest on estimated surface energies, were 0.27 J/m² off (root mean square), but the 24 of a metal on a carbide, nitride or boride, mostly measured as liquid drops and then raised by 28% (the median by which the solid metals' calculated surface energies exceed their liquids' measured surface tensions), were 1.3 J/m² too high on average, and their differences hardly beat predicting none (1.15 against 1.26 J/m²). The work functions of 41 faces, nearly all of elements, were 0.31 eV off, and 0.11 eV too low on average. Works between other compounds, and the distance, are unchecked. About a fifth of the library was added after this comparison: most of its magnets, ordered alloys and semimetals, every crystal of over 24 atoms, and those with Pr, Nd or a noble gas.", "properties": {"work of separation": {"bar": "missed, with an error in a change of 1.18 J/m², against a bar of 0.45 and 1.44 for predicting no change", "least_change_taken_as_resolved": "1.45 J/m²"}, "contact potential": {"bar": "missed, with an error in a change of 0.41 eV, against a bar of 0.30 and 0.82 for predicting no change", "least_change_taken_as_resolved": "0.45 eV"}}}, "warnings": ["Nothing tests whether the two crystals would react, or whether this interface could be grown. Other faces, endings or oxygen contents can give very different values."], "caution": "Some of these results are doubtful; see the notes after them.", "substrate": {"formula": "Sc2C", "space_group": "P-3m1", "lattice_lengths_A": [3.322, 3.322, 5.645], "face": "(0001)", "cells_in_the_ending": 1, "outer_planes_before_relaxing": "Sc, C at 1.2 Å, Sc at 2.5 Å", "bare_work_function_eV": 4.24}, "film": {"formula": "Ni3Se2", "space_group": "R32", "lattice_lengths_A": [5.96, 5.96, 7.173], "face": "(10-11)", "cells_in_the_ending": 1, "outer_planes_before_relaxing": "NiSe, Ni at 1.1 Å, NiSe at 2.1 Å", "bare_work_function_eV": 4.63}, "fit": "5 cells of Ni₃Se₂(10-11) on 9 of Sc₂C(0001), with [10-1-2] along [1-100], in 86.0 Å² and 156 atoms; the film is strained by +0.3% and −2.3% in the plane and +1.1% along its normal", "values": {"work_of_separation_J_per_m2": 2.99, "shortest_distance_across_A": 2.57, "contact_potential_eV": 0.39}, "standard_errors": {}, "definitions": {"work_of_separation_J_per_m2": "The energy to part the interface into two relaxed slabs, with the film still strained.", "shortest_distance_across_A": "The shortest distance between an atom of the substrate and one of the film.", "contact_potential_eV": "The film's work function less the substrate's, on the bare faces that join."}, "search": ["the learned potential PET-MAD, with D3's dispersion, relaxed 32 placings, and has a work of separation of 3.28 J/m² for this one", "Sc₂C ends, before relaxing and in one cell of its face, in Sc, C at 1.2 Å, Sc at 2.5 Å", "Ni₃Se₂ ends, before relaxing and in one cell of its face, in NiSe, Ni at 1.1 Å, NiSe at 2.1 Å"], "other_endings": [], "bonding": "shortest distance across 2.57 Å (Ni–Sc, the film's atom first); contacts within 1.17 times their covalent radii and 0.7 Å of both atoms' shortest: Ni–Sc 18.6 per nm² at 2.57–3.30 Å, Se–Sc 17.4 per nm² at 2.63–3.32 Å", "structure": {"cell_A": [[0.0, 5.754, 0.0], [-14.95, -2.877, 0.0], [0.0, 0.0, 40.32]], "symbols": "Sc C Sc Sc C Sc Sc C Sc Sc C Sc Sc C Sc Sc C Sc Sc C Sc Sc C Sc Sc C Sc Sc C Sc Sc C Sc Sc C Sc Sc C Sc Sc C Sc Sc C Sc Sc C Sc Sc C Sc Sc C Sc Sc C Sc Sc C Sc Sc C Sc Sc C Sc Sc C Sc Sc C Sc Sc C Sc Sc C Sc Sc C Sc Se Ni Ni Ni Se Se Ni Ni Ni Se Se Ni Ni Ni Se Se Ni Ni Ni Se Se Ni Ni Ni Se Se Ni Ni Ni Se Se Ni Ni Ni Se Se Ni Ni Ni Se Se Ni Ni Ni Se Se Ni Ni Ni Se Se Ni Ni Ni Se Se Ni Ni Ni Se Se Ni Ni Ni Se Se Ni Ni Ni Se Se Ni Ni Ni Se", "substrate_atoms": 81, "positions_from_the_learned_potential_A": [[-11.61, 0.95, 7.01], [-13.28, -0.01, 8.17], [-13.27, 1.91, 9.44], [-11.63, 0.96, 12.46], [-13.29, -0.0, 13.7], [-13.29, 1.92, 14.93], [-11.66, 2.85, 17.94], [-13.3, 1.92, 19.17], [-13.33, -1.9, 20.46], [-8.29, 0.95, 7.01], [-9.95, -0.01, 8.17], [-9.95, 1.91, 9.44], [-8.31, 0.96, 12.46], [-9.97, 0.0, 13.7], [-9.97, 1.92, 14.93], [-8.29, 2.88, 17.98], [-9.97, 1.9, 19.13], [-10.03, 3.81, 20.34], [-9.95, 3.83, 7.01], [-11.61, 2.87, 8.17], [-11.61, -0.97, 9.44], [-9.97, -1.92, 12.46], [-11.63, 2.88, 13.7], [-11.63, -0.96, 14.93], [-9.96, -0.02, 17.95], [-11.67, -0.99, 19.14], [-11.63, 0.91, 20.34], [-4.97, 0.95, 7.01], [-6.63, -0.01, 8.17], [-6.63, 1.91, 9.44], [-4.98, 0.96, 12.46], [-6.64, -0.0, 13.7], [-6.64, 1.92, 14.93], [-5.03, 2.86, 17.97], [-6.65, 1.92, 19.2], [-6.68, 3.89, 20.48], [-6.63, 3.83, 7.01], [-8.29, 2.87, 8.17], [-8.29, -0.97, 9.44], [-6.64, 3.84, 12.46], [-8.31, 2.88, 13.7], [-8.31, -0.96, 14.93], [-6.66, 0.01, 17.99], [-8.32, -0.95, 19.17], [-8.3, 0.99, 20.45], [-1.65, 0.95, 7.01], [-3.31, -0.01, 8.17], [-3.31, 1.91, 9.44], [-1.66, 0.96, 12.46], [-3.32, -0.0, 13.7], [-3.32, 1.92, 14.93], [-1.65, 2.86, 17.93], [-3.34, 1.87, 19.12], [-3.32, 3.78, 20.29], [-3.31, 3.83, 7.01], [-4.97, 2.87, 8.17], [-4.97, 4.79, 9.44], [-3.32, 3.84, 12.46], [-4.98, 2.88, 13.7], [-4.98, 4.8, 14.93], [-3.35, -0.02, 17.94], [-5.01, 4.78, 19.19], [-4.97, 0.93, 20.44], [-13.27, -1.93, 7.01], [-14.94, 2.87, 8.17], [-14.93, -0.97, 9.44], [-13.29, -1.92, 12.46], [0.0, 0.0, 13.7], [-0.0, 1.92, 14.93], [-13.32, -0.0, 17.95], [-0.01, 1.92, 19.15], [-14.94, 1.01, 20.42], [-14.94, 0.95, 7.01], [-1.65, 2.87, 8.17], [-1.65, 4.79, 9.44], [-0.0, 3.84, 12.46], [-1.66, 2.88, 13.7], [-1.66, 4.8, 14.93], [-14.94, -2.87, 17.95], [-1.66, 4.79, 19.11], [-1.67, 0.95, 20.39], [-11.94, -0.61, 33.31], [-12.79, 1.5, 33.0], [-13.44, -2.04, 32.15], [-9.6, 2.91, 31.04], [-11.89, 2.32, 31.02], [-11.87, -0.73, 28.98], [-12.62, 1.49, 28.95], [-13.4, -2.1, 27.89], [-9.64, 2.93, 26.85], [-11.88, 2.28, 26.8], [-11.91, -0.7, 24.73], [-12.64, 1.53, 24.74], [-13.42, -2.1, 23.62], [-12.83, 0.16, 22.61], [-11.89, 2.39, 22.48], [-2.97, 2.27, 33.31], [-3.82, 4.38, 33.0], [-4.47, 0.84, 32.15], [-0.63, 0.03, 31.04], [-2.92, -0.56, 31.02], [-2.9, 2.14, 28.98], [-3.65, 4.37, 28.95], [-4.43, 0.77, 27.89], [-0.66, 0.05, 26.84], [-2.9, 5.16, 26.81], [-2.93, 2.16, 24.75], [-3.66, 4.4, 24.75], [-4.47, 0.77, 23.63], [-3.85, 2.99, 22.68], [-2.95, -0.52, 22.46], [-14.93, 2.27, 33.31], [-0.83, 1.5, 33.0], [-1.48, 3.72, 32.15], [-12.59, 0.03, 31.04], [-14.88, -0.56, 31.02], [-14.86, 2.14, 28.98], [-0.66, 1.49, 28.95], [-1.44, 3.65, 27.89], [-12.62, 0.05, 26.84], [-14.87, -0.61, 26.8], [-14.9, 2.09, 24.75], [-0.66, 1.49, 24.73], [-1.52, 3.61, 23.51], [-0.63, -0.05, 22.61], [-0.04, 2.16, 22.47], [-8.95, 2.27, 33.31], [-9.8, -1.37, 33.0], [-10.45, 0.84, 32.15], [-6.61, 0.03, 31.04], [-8.9, -0.56, 31.02], [-8.88, 2.14, 28.98], [-9.63, -1.38, 28.95], [-10.41, 0.77, 27.89], [-6.64, 0.05, 26.86], [-8.89, -0.61, 26.81], [-8.92, 2.09, 24.79], [-9.64, -1.38, 24.74], [-10.47, 0.74, 23.51], [-9.6, 2.84, 22.68], [-8.93, -0.69, 22.49], [-5.96, -0.61, 33.31], [-6.81, 1.5, 33.0], [-7.46, 3.72, 32.15], [-3.62, 2.91, 31.04], [-5.91, 2.32, 31.02], [-5.89, -0.73, 28.98], [-6.64, 1.49, 28.95], [-7.42, 3.65, 27.89], [-3.64, 2.93, 26.85], [-5.89, 2.27, 26.82], [-5.92, -0.76, 24.77], [-6.65, 1.48, 24.77], [-7.46, 3.61, 23.65], [-6.71, 0.01, 22.63], [-6.03, 2.21, 22.54]], "relaxed_positions_A": [[-11.61, 0.95, 7.01], [-13.28, -0.01, 8.17], [-13.27, 1.91, 9.44], [-11.63, 0.96, 12.46], [-13.29, 0.0, 13.7], [-13.29, 1.92, 14.93], [-11.66, 2.86, 17.94], [-13.3, 1.92, 19.18], [-13.33, -1.91, 20.47], [-8.29, 0.95, 7.01], [-9.95, -0.01, 8.17], [-9.95, 1.91, 9.44], [-8.31, 0.96, 12.46], [-9.97, 0.0, 13.7], [-9.97, 1.92, 14.93], [-8.29, 2.88, 17.96], [-9.96, 1.89, 19.15], [-10.01, 3.8, 20.34], [-9.95, 3.83, 7.01], [-11.61, 2.87, 8.17], [-11.61, -0.97, 9.44], [-9.97, -1.92, 12.46], [-11.63, 2.88, 13.7], [-11.63, -0.96, 14.93], [-9.96, -0.02, 17.94], [-11.66, -0.99, 19.18], [-11.63, 0.92, 20.34], [-4.97, 0.95, 7.01], [-6.63, -0.01, 8.17], [-6.63, 1.91, 9.44], [-4.98, 0.96, 12.46], [-6.64, 0.0, 13.7], [-6.64, 1.92, 14.93], [-5.02, 2.85, 17.96], [-6.65, 1.93, 19.2], [-6.68, 3.88, 20.47], [-6.63, 3.83, 7.01], [-8.29, 2.87, 8.17], [-8.29, -0.97, 9.44], [-6.64, 3.84, 12.46], [-8.31, 2.88, 13.7], [-8.31, -0.96, 14.93], [-6.66, 0.0, 17.99], [-8.32, -0.96, 19.17], [-8.29, 0.99, 20.45], [-1.65, 0.95, 7.01], [-3.31, -0.01, 8.17], [-3.31, 1.91, 9.44], [-1.66, 0.96, 12.46], [-3.32, 0.0, 13.7], [-3.32, 1.92, 14.93], [-1.65, 2.86, 17.93], [-3.33, 1.87, 19.16], [-3.33, 3.8, 20.29], [-3.31, 3.83, 7.01], [-4.97, 2.87, 8.17], [-4.97, 4.79, 9.44], [-3.32, 3.84, 12.46], [-4.98, 2.88, 13.7], [-4.98, 4.8, 14.93], [-3.34, -0.02, 17.93], [-5.01, 4.78, 19.2], [-4.97, 0.93, 20.44], [-13.27, -1.93, 7.01], [-14.94, 2.87, 8.17], [-14.93, -0.97, 9.44], [-13.29, -1.92, 12.46], [0.0, 0.0, 13.7], [0.0, 1.92, 14.93], [-13.32, -0.01, 17.95], [-0.01, 1.92, 19.16], [-14.94, 1.0, 20.42], [-14.94, 0.95, 7.01], [-1.65, 2.87, 8.17], [-1.65, 4.79, 9.44], [0.0, 3.84, 12.46], [-1.66, 2.88, 13.7], [-1.66, 4.8, 14.93], [-14.95, -2.87, 17.95], [-1.65, 4.78, 19.14], [-1.66, 0.94, 20.39], [-11.93, -0.56, 33.34], [-12.78, 1.55, 33.03], [-13.43, -1.99, 32.17], [-9.59, 2.95, 31.07], [-11.88, 2.37, 31.04], [-11.87, -0.69, 29.0], [-12.61, 1.54, 28.97], [-13.39, -2.06, 27.92], [-9.62, 2.96, 26.88], [-11.87, 2.32, 26.83], [-11.91, -0.69, 24.77], [-12.65, 1.53, 24.76], [-13.42, -2.08, 23.64], [-12.84, 0.17, 22.62], [-11.87, 2.39, 22.51], [-2.96, 2.31, 33.34], [-3.81, 4.43, 33.03], [-4.46, 0.89, 32.17], [-0.62, 0.08, 31.07], [-2.91, -0.51, 31.04], [-2.9, 2.19, 29.0], [-3.64, 4.42, 28.97], [-4.42, 0.82, 27.92], [-0.65, 0.08, 26.87], [-2.9, 5.19, 26.83], [-2.93, 2.16, 24.79], [-3.68, 4.39, 24.76], [-4.47, 0.77, 23.64], [-3.86, 2.97, 22.68], [-2.94, -0.54, 22.5], [-14.92, 2.31, 33.34], [-0.82, 1.55, 33.03], [-1.47, 3.76, 32.17], [-12.58, 0.08, 31.07], [-14.87, -0.51, 31.04], [-14.86, 2.19, 29.0], [-0.65, 1.54, 28.97], [-1.43, 3.7, 27.92], [-12.6, 0.09, 26.88], [-14.86, -0.58, 26.82], [-14.9, 2.11, 24.79], [-0.68, 1.48, 24.75], [-1.52, 3.6, 23.53], [-0.62, -0.06, 22.63], [-0.04, 2.14, 22.5], [-8.94, 2.31, 33.34], [-9.79, -1.33, 33.03], [-10.44, 0.89, 32.17], [-6.6, 0.08, 31.07], [-8.89, -0.51, 31.04], [-8.88, 2.19, 29.0], [-9.62, -1.34, 28.97], [-10.4, 0.82, 27.92], [-6.63, 0.08, 26.89], [-8.89, -0.57, 26.83], [-8.92, 2.11, 24.83], [-9.66, -1.39, 24.76], [-10.47, 0.74, 23.56], [-9.59, 2.84, 22.68], [-8.94, -0.69, 22.52], [-5.95, -0.56, 33.34], [-6.8, 1.55, 33.03], [-7.45, 3.76, 32.17], [-3.61, 2.95, 31.07], [-5.9, 2.37, 31.04], [-5.89, -0.69, 29.0], [-6.63, 1.54, 28.97], [-7.41, 3.7, 27.92], [-3.63, 2.97, 26.88], [-5.89, 2.31, 26.84], [-5.92, -0.74, 24.81], [-6.67, 1.48, 24.79], [-7.45, 3.63, 23.67], [-6.7, 0.01, 22.64], [-6.03, 2.2, 22.57]], "largest_force_eV_per_A": 0.019}, "notes_on_the_results": {"warnings": ["The interface has rearranged, moving an atom of Sc in Sc₂C by 2.0 Å. The work includes that, and another search could end elsewhere."]}, "run_times": ["structure search with the learned potential PET-MAD and D3 (156 atoms): 218 s on 16 vCPUs (AMD EPYC).", "r²SCAN+rVV10 relaxation of a slab in our DFT code, 2 runs (75 to 156 atoms): 159 to 744 s each on 16 vCPUs (AMD EPYC).", "r²SCAN+rVV10 single point of a slab in our DFT code, 2 runs (75 to 156 atoms): 81 to 386 s each on 16 vCPUs (AMD EPYC).", "r²SCAN+rVV10 relaxation of a slab in our DFT code (81 atoms): 396 s on 16 vCPUs (AMD EPYC).", "r²SCAN+rVV10 single point of a slab in our DFT code (81 atoms): 154 s on 16 vCPUs (AMD EPYC)."]}